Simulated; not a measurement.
{"formula": "Ni2RuRh5", "space_group": "I4/mmm", "property": "optical response and colour of a metal", "method": {"name": "r²SCAN", "program": "dft", "known_error": "In our tests on 21 metals, its reflectance near 633 nm missed the measured one by 4 percentage points in the median, but by 19 to 28 in copper, TiN and AuAl₂, and in an earlier test by 38 in VN."}, "notes": ["The spectrum is that of independent particles, without local fields or spin–orbit coupling. The free electrons' damping isn't calculated, but taken as 0.1 eV. The transitions between bands are smeared by 0.1 eV, and their lifetimes, which would smooth peaks and dips, are left out.", "A reflectance is a flat surface's at normal incidence, and the colour is that of its mirror reflection in daylight. They and ε are means over polarisations. The film is free-standing and has that mean ε, and the sunlight is AM1.5G. The sphere is far smaller than the wavelength, and a value for a range is a mean over photon energy.", "These are the figures of the magnetic order that is given, and can change much with that order. The plasma energy and colour can be far off if the moments are false.", "The lowest plasmon is taken as the first energy at which ε₁ rises through zero with an ε₂ under 2, or under 5 if that zero is sharp. The strongest peak of energy loss can lie far higher. Over 8 eV ε₁ often grazes zero, so the plasmon can be many eV wide, and another zero could have counted. Its energy hasn't been tested against measurement.", "The remaining notes are on the crystal's structure and ground state.", "r²SCAN can give a metal moments that are too large, or that the real one lacks, and can choose the wrong order."], "caution": "The crystal's structure or ground state is in some doubt; see the notes after the results.", "values": {"unscreened_plasma_energy_of_free_electrons_eV": 7.05, "polarisation_of_plasmon_and_onset": "none, as they are those of the mean ε", "lowest_plasmon_eV": 8.86, "interband_onset_eV": null, "reflectance_percent": {"450 nm": 73, "550 nm": 76, "633 nm": 77, "650 nm": 78}, "permittivity_at_633_nm": {"ε1": -28, "ε2": 34}, "interband_ε2": {"0.5 eV": 129, "0.75 eV": 99, "1 eV": 81, "1.25 eV": 55, "1.5 eV": 47, "2 eV": 32, "3 eV": 17, "5 eV": 4.6}, "plasmonic_quality_−ε1/ε2_at_633_nm": 0.81, "colour_CIELAB": {"L*": 90, "a*": 0, "b*": 3, "C*": 3}, "sunlight_absorbed_by_an_opaque_piece_percent": 21, "daylight_through_a_10_nm_film_percent": 11, "width_of_hyperbolic_range_eV": 0.0, "absorption_of_a_small_sphere_in_water_um2_per_um3": {"400 to 700 nm": 7.9, "700 to 1350 nm": 1.9}, "mean_interband_ε2_from_800_to_2500_nm": 78}, "structure": {"cell": {"a": 5.318, "c": 7.449}, "sites": [["Ni", "4c", 0, 0.5, 0], ["Ru", "2a", 0, 0, 0], ["Rh", "2b", 0, 0, 0.5], ["Rh", "8f", 0.25, 0.25, 0.25]], "relaxed_in": "r²SCAN", "starting_structure": "a calculated one from the Alexandria database"}, "ground_state": {"method": "r²SCAN", "program": "dft", "energy_above_hull_meV_per_atom": 60, "magnetic_order": "ferromagnetic"}, "notes_on_the_results": {"notes": ["The free electrons' plasma energy is 7.05 eV (7.1 across c and 7.0 along c). With the transitions between bands, the lowest plasmon lies at 8.86 eV, where the mean ε₁ rises through zero and ε₂, with the free electrons' part, is 1.6.", "The mean ε₂ of the transitions between bands is already over 1 at 0.3 eV, the lowest energy that is looked at, so no onset is given. A clear window, in which it stays under 1 just above the plasmon, is looked for only where the plasmon lies under 5 eV.", "The absorption of a small sphere of it in water has no strong, clear peak between 0.5 and 5 eV, but rises to 92 μm² per μm³ by 5 eV. The sphere's plasmon needs ε₁ near −3.5 and a small ε₂.", "The remaining notes are on the crystal's structure and ground state.", "The ground state leaves out spin–orbit coupling, which is strong on Ru, and can change or remove the moments, and with them the order and any gap."]}, "run_times": {"this_property": ["r²SCAN single point with independent-particle optics (8 atoms, 10×10×10 k-mesh, 148 bands, k·p interpolation between the k-points, spin-polarised): 7.3 min on 4 vCPUs (Intel Xeon)."]}}